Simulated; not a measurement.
{"material": "R-3c LaCuO₃(10-14) on Fm-3m Co₂MnAl(110)", "family": "joints between two conductors", "design": {"substrate": "Co2MnAl", "film": "LaCuO3", "fit": 1}, "method": "One abrupt interface between two stoichiometric slabs in vacuum, at 0 K, with the film strained to the substrate. Indices are on the axes of each space group's standard setting. Each crystal was relaxed beforehand in r²SCAN+rVV10 in VASP. The learned potential PET-MAD ranked its faces and endings, and with D3 chose the arrangement, and but for magnetic metals and some other magnets set the film's thinning and inner displacements and each slab's far face, which DFT holds as they are. r²SCAN+rVV10 in our DFT code (PAW, 480 eV, dipole correction) relaxed up to 6 Å on each side of the interface, and the same atoms of each slab alone, for up to three pairs of endings. The values are those of the pair with the highest work of separation less the cost of its two cuts, which is the potential's less what the bare slabs gain in DFT.", "check_against_measurements": {"summary": "The works were compared with published values for 30 pairs. The 6 pairs of solid elements, whose values rest on estimated surface energies, were 0.27 J/m² off (root mean square), but the 24 of a metal on a carbide, nitride or boride, mostly measured as liquid drops and then raised by 28% (the median by which the solid metals' calculated surface energies exceed their liquids' measured surface tensions), were 1.3 J/m² too high on average, and their differences hardly beat predicting none (1.15 against 1.26 J/m²). The work functions of 41 faces, nearly all of elements, were 0.31 eV off, and 0.11 eV too low on average. Works between other compounds, and the distance, are unchecked. About a fifth of the library was added after this comparison: most of its magnets, ordered alloys and semimetals, every crystal of over 24 atoms, and those with Pr, Nd or a noble gas.", "properties": {"work of separation": {"bar": "missed, with an error in a change of 1.18 J/m², against a bar of 0.45 and 1.44 for predicting no change", "least_change_taken_as_resolved": "1.45 J/m²"}, "contact potential": {"bar": "missed, with an error in a change of 0.41 eV, against a bar of 0.30 and 0.82 for predicting no change", "least_change_taken_as_resolved": "0.45 eV"}}}, "warnings": ["r²SCAN often makes a magnetic metal's moments too large, as it may Co₂MnAl's.", "Nothing tests how far the two crystals would react in time, or whether this interface could be grown. Other faces, endings or oxygen contents can give very different values."], "caution": "Some of these results are doubtful; see the notes after them.", "substrate": {"formula": "Co2MnAl", "space_group": "Fm-3m", "lattice_lengths_A": [5.646, 5.646, 5.646], "face": "(110)", "cells_in_the_ending": 1, "outer_planes_before_relaxing": "Co₂MnAl, Co₂MnAl at 2.0 Å", "on_the_relaxed_bare_face": "each element's outermost atom lies at a depth of 0.0 Å for Co, 0.1 Å for Mn and 0.1 Å for Al", "bare_work_function_eV": 4.81}, "film": {"formula": "LaCuO3", "space_group": "R-3c", "lattice_lengths_A": [5.47, 5.47, 13.144], "face": "(10-14)", "cells_in_the_ending": 1, "outer_planes_before_relaxing": "O₂, La₂Cu₂O₂ at 1.2 Å, O₄ at 2.6 Å (the cut goes through a plane of O₄, and leaves it partly filled, with O₂)", "on_the_relaxed_bare_face": "each element's outermost atom lies at a depth of 0.0 Å for O, 0.9 Å for Cu and 1.0 Å for La", "note": "The lattice lengths are the unstrained crystal's, and the bare levels the strained film's.", "bare_work_function_eV": 5.65}, "fit": "1 cell of LaCuO₃(10-14) on 2 of Co₂MnAl(110), with [1-210] along [001], in 45.1 Å² and 98 atoms; the film is strained by +3.9% and +3.2% in the plane and −2.4% along its normal", "values": {"work_of_separation_J_per_m2": 3.97, "shortest_distance_across_A": 1.85, "contact_potential_eV": 0.84}, "standard_errors": {"work_of_separation_J_per_m2": 0.04, "contact_potential_eV": 0.04, "shortest_distance_across_A": 0.02}, "definitions": {"work_of_separation_J_per_m2": "The energy to part the interface into two relaxed slabs, with the film still strained.", "shortest_distance_across_A": "The shortest distance between an atom of the substrate and one of the film.", "contact_potential_eV": "The film's work function less the substrate's, on the bare faces that join.", "standard_errors": "Rough allowances for tied endings, a field in a slab, charge in r²SCAN's bands or a semimetal's gap on the k-mesh. They aren't statistical, and leave out the method's own error."}, "search": ["the learned potential PET-MAD, with D3's dispersion, relaxed 32 placings of 2 pairs of endings, and has a work of separation of 4.03 J/m² for this one", "Co₂MnAl ends, before relaxing and in one cell of its face, in Co₂MnAl, Co₂MnAl at 2.0 Å", "LaCuO₃ ends, before relaxing and in one cell of its face, in O₂, La₂Cu₂O₂ at 1.2 Å, O₄ at 2.6 Å (the cut goes through a plane of O₄, and leaves it partly filled, with O₂)", "the potential has no spin, and was given Ni in place of Co and Cr in place of Mn", "in the search, magnetic Co₂MnAl kept its bulk's structure throughout"], "other_endings": ["in the same DFT with LaCuO₃ ending in O₂, La₂Cu₂O₂ at 1.5 Å, O₄ at 2.8 Å (the cut goes through a plane of O₄, and leaves it partly filled, with O₂), which ranks 0.04 J/m² behind: contact potential +0.92 eV and work of separation 4.05 J/m², with a bare work function of 5.74 eV for LaCuO₃ and O–Al nearest across (its joined cell's furthest atom, of O, moved 1.73 Å; less sure, for a rearranged joined cell and the start of a reaction or of mixing)", "another pair of endings ties with the first, in this ranking or in the potential's alone, so its values could have come first"], "bonding": "shortest distance across 1.85 Å (O–Al, the film's atom first); contacts within 1.17 times their covalent radii and 0.7 Å of both atoms' shortest: O–Al 6.7 per nm² at 1.85–1.86 Å, O–Co 8.9 per nm² at 1.88–2.05 Å, O–Mn 8.9 per nm² at 1.92–1.98 Å", "magnetism": ["bulk Co₂MnAl is ferromagnetic, with 0.8 µB on Co and 2.9 µB on Mn and 4.1 µB for each formula unit, which came lowest from 10 collinear starts in VASP's r²SCAN before it was relaxed, by 54 meV for each magnetic atom; longer and non-collinear orders weren't tried, and the real crystal's may differ", "in our DFT code's spheres, which differ from VASP's, its magnetic atoms nearest the interface have 1.2 to 1.5 µB on Co and 2.6 to 2.8 µB on Mn, against 1.5 µB on Co and 3.4 µB on Mn at the bare face; inside the slab they have 0.8 µB on Co and 2.8 µB on Mn", "with spins started as in the bulk, the joined cell has 56.3 µB, and its parts 59.5"], "moments_of_the_structures_atoms_bohr_magnetons": [1.42, 1.42, 3.42, -0.11, 1.02, 1.02, 2.88, -0.11, 0.83, 0.83, 2.84, -0.1, 0.84, 0.87, 2.85, -0.1, 0.96, 1.02, 2.85, -0.09, 1.39, 1.53, 2.58, -0.02, 1.42, 1.42, 3.42, -0.11, 1.02, 1.02, 2.88, -0.11, 0.84, 0.85, 2.83, -0.1, 0.85, 0.88, 2.85, -0.1, 0.95, 0.87, 2.89, -0.09, 1.21, 1.43, 2.81, -0.02, -0.13, 0.11, -0.0, 0.0, 0.19, -0.24, 0.01, -0.03, 0.03, -0.05, 0.08, -0.1, -0.0, 0.0, 0.52, -0.59, 0.02, -0.03, 0.03, -0.04, 0.05, -0.04, 0.0, 0.0, 0.61, -0.56, -0.01, 0.0, -0.13, 0.01, 0.02, -0.1, 0.0, 0.0, -0.5, -0.5, -0.07, -0.08, -0.05, -0.04, -0.01, -0.09, 0.0, 0.01, -0.08, 0.08, 0.02, 0.08, -0.02, 0.03], "structure": {"cell_A": [[0.0, 5.646, 0.0], [-7.984, 0.0, 0.0], [0.0, 0.0, 38.4]], "symbols": "Co Co Mn Al Co Co Mn Al Co Co Mn Al Co Co Mn Al Co Co Mn Al Co Co Mn Al Co Co Mn Al Co Co Mn Al Co Co Mn Al Co Co Mn Al Co Co Mn Al Co Co Mn Al O O La La Cu Cu O O O O O O La La Cu Cu O O O O O O La La Cu Cu O O O O O O La La Cu Cu O O O O O O La La Cu Cu O O O O", "substrate_atoms": 48, "positions_from_the_learned_potential_A": [[-3.99, 1.41, 7.07], [-3.99, 4.23, 7.07], [-2.0, 2.82, 7.07], [-2.0, 0.0, 7.07], [-2.0, 4.23, 9.06], [-2.0, 1.41, 9.06], [-3.99, 0.0, 9.06], [-3.99, 2.82, 9.06], [-3.99, 1.41, 11.06], [-3.99, 4.23, 11.06], [-2.0, 2.82, 11.06], [-2.0, 0.0, 11.06], [-2.0, 4.23, 13.06], [-2.0, 1.41, 13.06], [-3.99, 0.0, 13.06], [-3.99, 2.82, 13.06], [-3.99, 1.41, 15.05], [-3.99, 4.23, 15.05], [-2.0, 2.82, 15.05], [-2.0, 0.0, 15.05], [-2.0, 4.23, 17.05], [-2.0, 1.41, 17.05], [-3.99, 0.0, 17.05], [-3.99, 2.82, 17.05], [0.0, 1.41, 7.07], [0.0, 4.23, 7.07], [-5.99, 2.82, 7.07], [-5.99, 0.0, 7.07], [-5.99, 4.23, 9.06], [-5.99, 1.41, 9.06], [0.0, 0.0, 9.06], [0.0, 2.82, 9.06], [0.0, 1.41, 11.06], [0.0, 4.23, 11.06], [-5.99, 2.82, 11.06], [-5.99, 0.0, 11.06], [-5.99, 4.23, 13.06], [-5.99, 1.41, 13.06], [0.0, 0.0, 13.06], [0.0, 2.82, 13.06], [0.0, 1.41, 15.05], [0.0, 4.23, 15.05], [-5.99, 2.82, 15.05], [-5.99, 0.0, 15.05], [-5.99, 4.23, 17.05], [-5.99, 1.41, 17.05], [0.0, 0.0, 17.05], [0.0, 2.82, 17.05], [-4.65, 3.34, 31.33], [-0.66, 5.46, 31.33], [-6.76, 4.34, 30.37], [-2.78, 4.45, 30.37], [-0.75, 1.41, 30.4], [-4.74, 1.73, 30.41], [-6.73, 1.87, 30.32], [-2.73, 1.28, 30.32], [-4.92, 0.08, 29.48], [-0.93, 3.08, 29.48], [-0.46, 0.27, 28.79], [-4.45, 2.88, 28.8], [-2.65, 1.57, 27.77], [-6.63, 1.57, 27.77], [-4.64, 4.41, 27.76], [-0.64, 4.37, 27.76], [-2.65, 4.7, 27.79], [-6.64, 4.09, 27.79], [-0.85, 2.81, 26.66], [-4.84, 0.34, 26.66], [-4.39, 3.15, 26.3], [-0.39, 5.63, 26.3], [-6.59, 4.39, 25.13], [-2.6, 4.4, 25.13], [-0.6, 1.57, 25.13], [-4.59, 1.57, 25.13], [-6.6, 1.88, 25.13], [-2.58, 1.25, 25.13], [-4.85, 0.09, 23.9], [-0.86, 3.15, 23.9], [-0.36, 0.36, 23.62], [-4.36, 2.81, 23.62], [-2.5, 1.55, 22.69], [-6.41, 1.5, 22.65], [-4.6, 4.34, 22.45], [-0.59, 4.38, 22.45], [-2.67, 4.73, 22.44], [-6.56, 3.96, 22.44], [-1.14, 2.75, 21.07], [-4.88, 0.12, 20.93], [-4.52, 2.9, 20.7], [-0.37, 5.51, 20.85], [-6.44, 4.32, 20.04], [-2.6, 4.31, 20.09], [-0.4, 1.56, 19.88], [-4.21, 1.49, 19.52], [-7.49, 1.39, 18.23], [-2.94, 0.53, 18.47], [-4.55, 4.19, 18.22], [-0.52, 4.21, 18.22]], "relaxed_positions_A": [[-3.99, 1.41, 7.07], [-3.99, 4.23, 7.07], [-2.0, 2.82, 7.07], [-2.0, 0.0, 7.07], [-2.0, 4.23, 9.06], [-2.0, 1.41, 9.06], [-3.99, 0.0, 9.06], [-3.99, 2.82, 9.06], [-3.99, 1.41, 11.06], [-3.99, 4.23, 11.06], [-2.0, 2.82, 11.06], [-2.0, 0.0, 11.06], [-2.0, 4.24, 13.06], [-2.0, 1.41, 13.07], [-3.99, 0.01, 13.06], [-4.0, 2.83, 13.07], [-3.99, 1.4, 15.1], [-4.0, 4.26, 15.07], [-2.0, 2.82, 15.07], [-2.0, 0.02, 15.06], [-1.97, 4.2, 17.01], [-2.05, 1.48, 17.16], [-4.02, -0.03, 17.13], [-4.05, 2.86, 17.04], [0.0, 1.41, 7.07], [0.0, 4.23, 7.07], [-5.99, 2.82, 7.07], [-5.99, 0.0, 7.07], [-5.99, 4.23, 9.06], [-5.99, 1.41, 9.06], [0.0, 0.0, 9.06], [0.0, 2.82, 9.06], [0.0, 1.41, 11.06], [0.0, 4.23, 11.06], [-5.99, 2.82, 11.06], [-5.99, 0.0, 11.06], [-5.99, 4.24, 13.05], [-5.99, 1.41, 13.05], [-0.01, -0.0, 13.06], [-0.01, 2.83, 13.05], [-0.01, 1.42, 15.06], [-0.01, 4.23, 15.06], [-6.0, 2.81, 15.05], [-6.0, 0.02, 15.03], [-6.0, 4.25, 16.94], [-5.96, 1.42, 17.11], [0.01, -0.0, 17.03], [0.01, 2.82, 17.1], [-4.61, 3.32, 31.44], [-0.62, 5.44, 31.43], [-6.73, 4.33, 30.48], [-2.74, 4.43, 30.48], [-0.72, 1.4, 30.5], [-4.71, 1.72, 30.51], [-6.7, 1.86, 30.43], [-2.7, 1.26, 30.42], [-4.89, 0.06, 29.59], [-0.9, 3.06, 29.58], [-0.42, 0.25, 28.9], [-4.42, 2.86, 28.9], [-2.61, 1.56, 27.88], [-6.6, 1.55, 27.88], [-4.6, 4.4, 27.86], [-0.61, 4.36, 27.87], [-2.62, 4.68, 27.89], [-6.6, 4.08, 27.89], [-0.82, 2.79, 26.77], [-4.81, 0.32, 26.76], [-4.36, 3.13, 26.4], [-0.36, 5.61, 26.4], [-6.55, 4.37, 25.24], [-2.56, 4.38, 25.24], [-0.56, 1.55, 25.24], [-4.56, 1.55, 25.24], [-6.56, 1.87, 25.23], [-2.55, 1.24, 25.24], [-4.82, 0.07, 24.01], [-0.83, 3.13, 24.03], [-0.29, 0.35, 23.72], [-4.3, 2.78, 23.7], [-2.44, 1.52, 22.79], [-6.35, 1.47, 22.73], [-4.55, 4.31, 22.52], [-0.54, 4.34, 22.55], [-2.61, 4.71, 22.54], [-6.51, 3.92, 22.52], [-1.08, 2.71, 21.21], [-4.79, 0.07, 21.01], [-4.5, 2.83, 20.75], [-0.31, 5.49, 20.97], [-6.41, 4.29, 20.11], [-2.54, 4.28, 20.19], [-0.38, 1.55, 19.97], [-4.06, 1.47, 19.57], [-7.54, 1.44, 18.28], [-2.79, 0.47, 18.56], [-4.54, 4.15, 18.26], [-0.38, 4.18, 18.29]], "largest_force_eV_per_A": 0.112}, "notes_on_the_results": {"warnings": ["The joined cell has rearranged, moving an atom of O in LaCuO₃ by 2.0 Å, and another search could end elsewhere.", "The crystals have begun to react or mix, and the values include that. These atoms have lost at least half of their shortest bonds to their own crystal, and are bonded to the other: 3 O of LaCuO₃ (from Cu to Al) and 1 O of LaCuO₃ (from Cu to Co)."]}, "run_times": ["structure search with the learned potential PET-MAD and D3 (98 atoms): 244 s on 16 vCPUs (AMD EPYC).", "r²SCAN+rVV10 relaxation of a slab in our DFT code, 6 runs (48 to 98 atoms): 42 to 3,790 s each on 16 vCPUs (AMD EPYC, Intel Xeon).", "r²SCAN+rVV10 single point of a slab in our DFT code (98 atoms): 15,058 s on 16 vCPUs (Intel Xeon).", "r²SCAN+rVV10 single point of a slab in our DFT code, 4 runs (48 to 98 atoms): 47 to 1,070 s each on 16 vCPUs (Intel Xeon)."]}